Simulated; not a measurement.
{"formula": "SnO2", "space_group": "P4_2/mnm", "property": "Bader charges", "method": {"name": "r²SCAN, with Bader's analysis of the density", "program": "our DFT code", "known_error": "In our tests on over 100 crystals, our DFT code's and VASP's mean charges of an element differed by 0.01 e in the median, and by about 0.3 e at most, in perchlorates, where our DFT code's match a calculation with all the electrons."}, "notes": ["A Bader charge is not an oxidation state: in a salt it's usually smaller, and in an alloy it also counts how the atoms share the space.", "Our own script averages the atoms' charges, and gives any maximum of the density on a bond between two like atoms of a non-metal or metalloid to those atoms.", "The values leave out spin–orbit coupling.", "The remaining notes are on the crystal's structure and ground state.", "The gap of an oxide of Zn, Cd, In or tetravalent Sn in r²SCAN is often half the real one."], "structure": {"cell": {"a": 4.76, "c": 3.201}, "sites": [["Sn", "2a", 0, 0, 0], ["O", "4f", 0.3059, 0.3059, 0]], "relaxed_in": "r²SCAN", "starting_structure": "a measured one from the Crystallography Open Database"}, "values": {"mean_charges_e": {"Sn": 2.62, "O": -1.31}, "mean_basin_volumes_Å3": {"Sn": 9.9, "O": 13.2}}, "ground_state": {"method": "r²SCAN", "program": "our DFT code", "energy_above_hull_meV_per_atom": 0, "magnetic_order": "none"}, "run_times": {"this_property": ["Our DFT code, r²SCAN single point with Bader charges (6 atoms, 504 k-points): 5 s on 4 vCPUs (AMD EPYC)."]}}